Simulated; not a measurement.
{"formula": "MgPdAuGa", "space_group": "Pmmm", "property": "electric field gradients and quadrupole couplings", "method": {"name": "r²SCAN", "program": "our DFT code", "known_error": "These runs use's own PAW data, which differ from the ground state's."}, "notes": ["The gradients are for atoms at rest. Vzz is the tensor's principal value of largest size. A coupling is the size of eQVzz/h, for the isotope's tabulated quadrupole moment Q (Stone, IAEA, INDC(NDS)-0833, 2021).", "Spin–orbit coupling is left out, which can move the gradients at and beside Au. In our tests it moved some heavy elements' by next to nothing, and Bi's in Bi₂Se₃ by over half."], "caution": "Some of these results are doubtful; see the notes after them.", "values": {"sites": {"Mg": {"Vzz_1e21_V_per_m2": -0.7, "asymmetry": 0.09, "isotope": "25Mg", "quadrupole_coupling_size_MHz": 3.39, "highest_NQR_line_MHz": 1.01}, "Pd": {"Vzz_1e21_V_per_m2": 2.23, "asymmetry": 0.07, "isotope": "105Pd", "quadrupole_coupling_size_MHz": 35.6, "highest_NQR_line_MHz": 10.7}, "Au": {"Vzz_1e21_V_per_m2": 12.8, "asymmetry": 0.0, "Vzz_axis": "along a", "isotope": "197Au", "quadrupole_coupling_size_MHz": 169, "highest_NQR_line_MHz": 84.6}, "Ga": {"Vzz_1e21_V_per_m2": -3.1, "asymmetry": 0.79, "isotope": "69Ga", "quadrupole_coupling_size_MHz": 12.8, "highest_NQR_line_MHz": 7.04}}}, "structure": {"cell": {"a": 3.44, "b": 4.28, "c": 4.313}, "sites": [["Mg", "1a", 0, 0, 0], ["Pd", "1d", 0.5, 0, 0.5], ["Au", "1f", 0.5, 0.5, 0], ["Ga", "1g", 0, 0.5, 0.5]], "relaxed_in": "r²SCAN", "starting_structure": "a calculated one from the Alexandria database"}, "ground_state": {"method": "r²SCAN", "program": "our DFT code", "energy_above_hull_meV_per_atom": 99, "magnetic_order": "none"}, "notes_on_the_results": {"notes": ["By Löwdin's projections in our DFT code, Au's d orbitals hold 9.69 electrons, and dxy + dx²−y² − (dxz + dyz)/2 − dz² is 0.00, with z along the axis of Vzz. These counts move charge from anions to cations, so they compare only between sites with like neighbours, and to about 0.03 electron. A positive imbalance makes Vzz more positive, but uneven p orbitals, which aren't counted, often outweigh it.", "The gradient at Pd is what is left of large parts that cancel. In our repeats of gradients over 0.3 × 10²¹ V/m² that passed our other checks, our DFT code's and VASP's sizes differed by over a quarter at 3 of 36 sites of Pd.", "The gradient at Au is less sure than the known error says. Those of linear gold(I) were 11 to 38% too small, and those of square-planar gold(III) up to 1.9 mm/s off, most of all where the measured one is near zero.", "At Mg, Pd and Ga, a coarser mesh of k-points may change the gradient by up to a quarter, or by 0.04 × 10²¹ V/m² where it is small."]}, "run_times": {"this_property": ["Our DFT code, r²SCAN single point with electric field gradients (4 atoms, 14,976 k-points): 3.3 min on 4 vCPUs (Intel Xeon).", "Our DFT code, r²SCAN single point with electric field gradients on a coarser k-mesh as a check (4 atoms, 6,188 k-points): 73 s on 4 vCPUs (Intel Xeon).", "Our DFT code, r²SCAN single point (4 atoms, 3,328 k-points): 44 s on 4 vCPUs (Intel Xeon).", "Together these used 21 vCPU-minutes."]}}